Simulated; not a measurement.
{"formula": "CsSmS2", "space_group": "P6_3/mmc", "property": "relaxed structure and formation energy", "method": {"name": "r²SCAN+rVV10", "program": "our DFT code", "known_error": "On compounds with a large volume per atom in our tests, it missed measured formation enthalpies by 0.06 eV per atom and volumes by 1.7% on average. Its competing phases and elements may have used one too. Put on one zero, their energies agreed within 0.13 meV per atom in nine of ten, but about one magnetic run in fifty ended in another state."}, "notes": ["A learned potential took the relaxation's first steps, and DFT finished it. No distortion of lower symmetry was looked for, except any that an order of spins or orbitals brings, so the crystal may be unstable against one.", "The hull is built from a list of measured and predicted phases of these elements, in the same method. Most of those were relaxed by a learned potential and then loosely by DFT, which in a few left the potential's cell as it was.", "The formation energy is relative to bcc Cs, rhombohedral Sm and orthorhombic S₈.", "Sm is calculated as trivalent, with its 4f electrons held in the core, so their moment and levels are left out. Its PAW file is pslibrary's, regenerated with an added f projector that was set by agreement with VASP.", "Holding 4f in the core leaves false steps in formation energy from one lanthanide to the next. The energy above the hull mostly cancels these steps. A frozen 4f shell overstates the lanthanides' contraction. In our r²SCAN tests against measured cells, insulators' volumes were typically 2% too large with Pr or Nd and 1 to 2% too small with Dy to Tm, against 0.5% too large with Y, La or Lu. Sm's empty 4f level may really lie below the conduction band, and narrow the gap.", "The gap in r²SCAN+rVV10 is usually too narrow, unless a real 4f level lies inside it."], "structure": {"cell": {"a": 4.144, "c": 16.063}, "sites": [["Cs", "2c", "1/3", "2/3", 0.25], ["Sm", "2a", 0, 0, 0], ["S", "4f", "1/3", "2/3", 0.5934]], "relaxed_in": "r²SCAN+rVV10", "before_relaxation": {"source": "a calculated one from the Open Quantum Materials Database", "space_group": "P6_3/mmc", "cell": {"a": 4.186, "c": 16.109}, "sites": [["Cs", "2c", "1/3", "2/3", 0.25], ["Sm", "2a", 0, 0, 0], ["S", "4f", "1/3", "2/3", 0.5929]]}}, "values": {"formation_energy_eV_per_atom": -2.157, "energy_above_hull_meV_per_atom": 0, "band_gap_eV": 2.47, "gap_is_direct": false, "least_direct_gap_eV": 2.93, "density_g_per_cm3": 4.83, "volume_Å3_per_atom": 29.85, "magnetic_order_without_4f_moments": "none", "dimensions_of_bonding": 3, "is_polar": false, "nearest_neighbours_Å": {"Sm–S": 2.82, "Cs–S": 3.47}, "neighbours": {"Cs": "6 S at 3.47 Å [CsS₆ trigonal prism]", "Sm": "6 S at 2.82 Å [SmS₆ octahedron, angles 86 to 94°]", "S": "3 Sm at 2.82 Å and 3 Cs at 3.47 Å"}, "lowest_mixture_of_other_formulas": [{"formula": "Sm2S3", "space_group": "Pnma", "share_of_atoms": 0.625, "formation_energy_eV_per_atom": -2.435, "structure_is_from": "the Materials Project"}, {"formula": "Cs2S", "space_group": "Pnma", "share_of_atoms": 0.375, "formation_energy_eV_per_atom": -1.279, "structure_is_from": "the Materials Project"}], "energy_above_that_mixture_meV_per_atom": -156}, "repeats": [{"of": "relaxation and ground state", "report": ["VASP relaxed CsSmS₂ again in r²SCAN+rVV10, from our DFT code's structure but with its own starting spins, with VASP's own PAW files and energies of the elements. Our DFT code's values are in brackets.", "It has space group P6_3/mmc, with a = 4.151 Å (4.144 Å), c = 16.055 Å (16.063 Å).", "Formation energy: −2.156 eV per atom (−2.157).", "Volume: 29.95 Å³ per atom (29.85).", "Gap: 2.49 eV (2.47).", "VASP holds the 4f electrons of Sm in the core too. The f projector that our DFT code uses there was set by agreement with VASP, so this repeat isn't wholly independent."], "run_times": {"this_calculation": ["The learned potential PET-OMat, finite-difference Hessian to precondition DFT's relaxation (8 atoms): 7 s on 4 vCPUs (Intel Xeon)."]}}], "notes_on_the_results": {"notes": ["Another structure of this formula, one from the Materials Project in space group R-3m, lies 3 meV per atom above the crystal, which counts as a tie, and has nearly the same volume.", "The relaxed crystal is itself among the listed phases, one built by analogy with a form of CsGdS₂.", "No moments survive from a start with parallel spins.", "The band gap is indirect, from Γ to M. The least direct gap lies at M."]}, "run_times": {"relaxation_and_ground_state": ["The learned potential PET-OMat, first guess at the structure, which DFT may not use (8 atoms): 13 s on 4 vCPUs (AMD EPYC).", "Our DFT code, r²SCAN+rVV10 single point, 2 runs (8 atoms): 9 s (243 k-points) and 12 s (72 k-points, spin-polarised) on 4 vCPUs (AMD EPYC).", "Our DFT code, r²SCAN+rVV10 relaxation (8 atoms, 72 k-points, 4 steps): 14 s on 4 vCPUs (AMD EPYC).", "Our DFT code, r²SCAN+rVV10 single point with band energies, 2 runs (8 atoms, 72 k-points): 7 s (bands at 8 k-points) and 14 s (bands at 47 k-points) on 4 vCPUs (AMD EPYC).", "Together these used 4.6 vCPU-minutes."]}}